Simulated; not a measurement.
{"formula": "CsBe2MnCl8", "space_group": "P-1", "property": "refractive index and optical absorption", "method": {"name": "r²SCAN+U+rVV10 by independent particles, moved to HSE06's gap, without excitons, local fields, phonons or spin–orbit coupling", "program": "dft", "known_error": "We have no test on magnets, and in our tests on 54 other crystals with direct gaps over 1.2 eV, it missed the refractive index measured below the gap by 3% on average."}, "notes": ["HSE06 can hold up moments and open a false gap in a compound that is really a metal, as many with one d electron or a mixed valence are.", "The onsets share the error of HSE06's gap. In our tests on 44 magnetic insulators of 3d metals, HSE06 missed the measured gap, mostly an edge of absorption, by 0.7 eV on average, and was usually too wide.", "Coordinates of k are in the reciprocal axes of the conventional cell.", "The remaining notes are on the crystal's structure and ground state.", "In our tests on five chlorides and bromides, the gap in r²SCAN with a U was up to 1.5 eV too narrow.", "r²SCAN+U+rVV10 can choose the wrong magnetic order, or give one to a crystal that really has none."], "caution": "Some of these results are doubtful; see the notes after them.", "values": {"refractive_index_at_long_wavelengths": 2.08, "electronic_permittivity": 4.31, "refractive_index_at_589_nm": 1.63, "refractive_index_at_589_nm_by_polarisation": {"at 25° from c": 1.6, "at 6° from a": 1.6, "at 32° from b": 1.71}, "birefringence_at_long_wavelengths": 0.435, "birefringence_at_589_nm": 0.116, "abbe_number": null, "onset_of_direct_absorption_at_1_per_μm_eV": 1.33, "onset_above_band_gap_eV": 0.19, "onset_of_direct_absorption_at_10_per_μm_eV": 1.49, "direct_absorption_at_589_nm_per_μm": 8.2, "efficiency_of_an_ideal_solar_cell_0.5_μm_thick_by_direct_absorption_percent": 27.2}, "structure": {"cell": {"a": 5.944, "b": 5.964, "c": 9.583, "alpha": 74.83, "beta": 72.46, "gamma": 61.56}, "sites": [["Cs", "1a", 0, 0, 0], ["Be", "2i", 0.2289, 0.2374, 0.2718], ["Mn", "1h", 0.5, 0.5, 0.5], ["Cl", "2i", 0.1255, 0.4592, 0.6539], ["Cl", "2i", 0.22, 0.8952, 0.336], ["Cl", "2i", 0.3108, 0.323, 0.0577], ["Cl", "2i", 0.4689, 0.7667, 0.6527]], "relaxed_in": "r²SCAN+U+rVV10 (U = 1.7 eV on Mn)", "starting_structure": "a calculated one from the Alexandria database"}, "ground_state": {"method": "r²SCAN+U+rVV10", "program": "dft", "energy_above_hull_meV_per_atom": 52, "magnetic_order": "ferromagnetic", "kind_of_order_is_decided_in_this_method": false}, "notes_on_the_results": {"notes": ["Every transition is moved up by 0.86 eV, which makes the least direct gap 1.33 eV, as in HSE06. The band gap in HSE06 is 1.14 eV, and without phonons nothing is absorbed between the two.", "The transition across r²SCAN+U+rVV10's least direct gap, at a point near k = (0.05, 0.24, −0.15), is weak: its Kane energy 2|p|²/m is 0.02 eV, as a mean over polarisations. No transition at that point up to 3.0 eV higher has a mean Kane energy of 1 eV.", "The polarisations' onsets lie close together: their spread, from where one reaches 1 per μm to where all do, is 0.04 eV.", "Up to 8 eV, the mean ε₂, smoothed by 0.1 eV, has peaks of 4.1 at 1.6 eV, 1.5 at 2.6 eV, 1.2 at 3.3 eV and 1.1 at 5.3 eV.", "Light of 589 nm lies above the direct gap, so the index there is the real part of a complex one, which we haven't tested and which can change fast with the wavelength. The mean index rises by 0.2653 from 656 to 486 nm, for an Abbe number of 2.4, which doesn't count, since the crystal absorbs at or near those wavelengths.", "Sunlight (AM1.5G) offers 42.9 mA/cm² above the band gap of 1.14 eV, of which a film 500 nm thick on a mirror, with no reflection at its front, absorbs 35.1 by direct transitions. With only the radiative loss of a perfect absorber with that gap, a film's efficiency would be 27.2%. That is as uncertain as the absorption near the edge.", "The shift exceeds the gap that it corrects, so the strength of the absorption near the edge is uncertain. Where that absorption is strong, the index is uncertain too, even at long wavelengths. In a magnet one shift for all transitions is crude, and those within an ion's own shell, which colour many such crystals, are missing.", "The remaining notes are on the crystal's structure and ground state.", "The crystal's relaxation moved far from the starting structure.", "The crystal's relaxation began in space group R-3 with 12 atoms in the primitive cell, and didn't keep that symmetry.", "The magnetic order is undecided, since the lowest states are too close to rank with confidence."]}, "run_times": {"this_property": ["HSE06 single point with band energies (12 atoms, 32 k-points, bands at 5 k-points, spin-polarised): 20 s on 16 vCPUs (AMD EPYC).", "r²SCAN+U+rVV10 single point with independent-particle optics (12 atoms, 168 k-points, 102 bands, k·p interpolation between the k-points, spin-polarised): 28 s on 16 vCPUs (AMD EPYC).", "r²SCAN+U+rVV10 single point with independent-particle optics (12 atoms, 168 k-points, 1 k-point for the optics, 21 empty bands, spin-polarised): 2.1 min on 16 vCPUs (Intel Xeon).", "Together these used 46 vCPU-minutes."]}}